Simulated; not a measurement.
{"formula": "KTlCdCl6", "space_group": "P312", "property": "spin–orbit splittings at the band edges", "method": {"name": "r²SCAN with spin–orbit coupling", "program": "dft", "known_error": "In our tests on 11 semiconductors with no atom heavier than tellurium, r²SCAN's split-off energies were typically 5% under the measured ones (in Carrier and Wei, arXiv:cond-mat/0403409), while its gaps are usually too narrow, and its spin splittings have had only one test against measurement (Sakano et al., arXiv:1205.3005)."}, "notes": ["The bands, and so the gap, were made self-consistent with spin–orbit coupling, with no atom moved.", "Coordinates of k are in the reciprocal axes of the conventional cell.", "The remaining notes are on the crystal's structure and ground state.", "The gap of a halide in r²SCAN+rVV10 is typically 25 to 35% too narrow, by our tests."], "values": {"r²SCAN_gap_without_the_coupling_eV": 2.82, "r²SCAN_gap_with_the_coupling_eV": 2.81, "valence_top_at": "near k = (0, 0, 0.42)", "conduction_bottom_at": "Γ", "valence_spin_splitting_meV": 8, "valence_spin_splitting_coefficient_α_eV_Å": 0.05, "conduction_spin_splitting_meV": 0, "conduction_spin_splitting_coefficient_α_eV_Å": "under 0.05"}, "structure": {"cell": {"a": 6.759, "c": 6.624}, "sites": [["K", "1a", 0, 0, 0], ["Tl", "1d", "1/3", "2/3", 0.5], ["Cd", "1f", "2/3", "1/3", 0.5], ["Cl", "6l", 0.0026, 0.3709, 0.273]], "relaxed_in": "r²SCAN+rVV10", "starting_structure": "a calculated one from the Alexandria database"}, "ground_state": {"method": "r²SCAN+rVV10", "program": "dft", "energy_above_hull_meV_per_atom": 5, "magnetic_order": "none"}, "notes_on_the_results": {"notes": ["Without the coupling, neither edge is a threefold level that lies clear of the other bands, so no split-off energy is given.", "Spins at the valence edge: the band's two branches lie 8.1 meV apart. The edge lies 0.079 Å⁻¹ from A, where time reversal makes them meet, and 1.8 meV higher than the band there. Near A they part by 2αk, with a linear coefficient α of 0.05 eV Å along [0 0 1] and next to nothing across it. The spins keep mostly to one axis, along [0 0 1]. Their component along it makes up 100% of their squared length, with each direction of k weighted by its splitting squared. Rashba's pattern makes up 0% of the spins' squared length, with the same weights.", "Spins at the conduction edge: the band's two branches lie within 1 meV of each other. Near Γ they have no splitting that is linear in k, or one with a coefficient under 0.05 eV Å."]}, "run_times": {"this_property": ["r²SCAN single point, 2 runs (9 atoms): 7 s (4×4×4 k-mesh) and 9 s (150 k-points) on 4 vCPUs (AMD EPYC).", "r²SCAN single point with band energies, 2 runs (9 atoms, 4×4×4 k-mesh): 9 s (bands at 27 k-points) and 18 s (bands at 48 k-points) on 4 vCPUs (AMD EPYC).", "r²SCAN+SOC single point with band energies (9 atoms, 4×4×4 k-mesh, with a search for the band edges over many further k-points): 14 s on 16 vCPUs (AMD EPYC).", "Together these used 6.6 vCPU-minutes."]}}